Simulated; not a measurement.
{"formula": "Ca4(CN2)N2", "space_group": "Pnma", "property": "quasiparticle band gap", "method": {"name": "G₀W₀ from r²SCAN, without phonons or spin–orbit coupling", "program": "dft", "known_error": "In our tests on 44 semiconductors without heavy atoms, none an oxide, G₀W₀ from r²SCAN missed the measured band gap by 0.15 eV on average, and was more often too wide."}, "notes": ["Excitons absorb light below this gap: by some tens of meV in a covalent semiconductor, by up to several tenths of an eV in an oxide, and by 1 to 4 eV where molecular ions or separate groups, such as NO₂⁻ or VO₄³⁻, hold them.", "The DFT code gives the quasiparticle levels, and our own scripts extrapolate them in plane waves and k-points and interpolate them onto a denser mesh of k-points.", "Coordinates of k are in the reciprocal axes of the conventional cell."], "caution": "Some of these results are doubtful; see the notes after them.", "values": {"band_gap_eV": 3.05, "gap_type": "direct, or nearly so", "valence_top_at": "Γ", "conduction_bottom_at": "Γ", "least_direct_gap_eV": 3.05, "numerical_error_eV": 0.06, "quasiparticle_weight_at_valence_top": 0.74, "quasiparticle_weight_at_conduction_bottom": 0.81, "gap_between_the_same_states_in_r²SCAN_eV": 2.15, "gap_between_the_same_states_with_bare_exchange_eV": 9.3}, "structure": {"cell": {"a": 11.414, "b": 3.555, "c": 13.841}, "sites": [["Ca", "4c", 0.1133, 0.25, 0.1718], ["Ca", "4c", 0.1403, 0.25, 0.7605], ["Ca", "4c", 0.3764, 0.25, 0.8845], ["Ca", "4c", 0.3797, 0.25, 0.46], ["C", "4c", 0.3603, 0.25, 0.0873], ["N", "4c", 0.2332, 0.25, 0.3154], ["N", "4c", 0.2672, 0.25, 0.0423], ["N", "4c", 0.4543, 0.25, 0.1318], ["N", "4c", 0.5003, 0.25, 0.6167]], "relaxed_in": "r²SCAN", "starting_structure": "a calculated one from the Materials Project"}, "ground_state": {"method": "r²SCAN", "program": "dft", "energy_above_hull_meV_per_atom": 0, "band_gap_eV": 2.14, "magnetic_order": "none"}, "notes_on_the_results": {"notes": ["Other k-points, in another valley or along a flat band, lie so near an edge in energy that whether the gap is direct is too close to tell. Taken at face value, the valence band is about as high at the zone-boundary point k = (0.5, 0, 0) as at Γ.", "In r²SCAN the valence-band top is at the zone-boundary point k = (0.5, 0, 0), where G₀W₀'s band is too near its own top to tell which is higher.", "On 12 k-points, with the screening and the empty bands cut off at 100 eV, G₀W₀'s gap is an unconverged 2.69 eV. Extrapolating the mesh, from 6 and 12 points, changes that by 0.00 eV. Extrapolating the basis, by runs with harder PAW files and cutoffs of up to 260 eV on a coarser mesh, and by a remainder that is fitted to higher cutoffs in small cells, changes it by +0.35 eV. An edge lies between the mesh's points, where the correction is interpolated. The numerical error is about ±0.06 eV, mostly from the basis."]}, "run_times": {"this_property": ["G₀W₀@r²SCAN quasiparticle energies with their ground state, 3 runs (36 atoms): from 72 s (6 k-points, 1,403 bands, 100 eV screening cutoff) to 2.8 min (2 k-points, 2,831 bands, 165 eV screening cutoff) on 16 vCPUs (Intel Xeon), summing to 6.2 min.", "G₀W₀@r²SCAN quasiparticle energies with their ground state, 2 runs (36 atoms, 2 k-points): 2.5 min (1,403 bands, 100 eV screening cutoff) and 3.9 min (1,500 bands, 105 eV screening cutoff) on 4 vCPUs (Intel Xeon).", "G₀W₀@r²SCAN quasiparticle energies with their ground state (36 atoms, 2 k-points, 5,475 bands, 260 eV screening cutoff): 5.0 min on 60 vCPUs (Intel Xeon).", "r²SCAN single point with band energies (36 atoms, 20 k-points, bands at 4 k-points): 44 s on 4 vCPUs (Intel Xeon).", "Together these used 7.1 vCPU-hours."]}}